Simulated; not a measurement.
{"formula": "C3H3IO2", "space_group": "Cmce", "property": "orbital make-up of the electronic states", "method": {"name": "r²SCAN+rVV10, with Löwdin's projections of the states", "program": "our DFT code", "known_error": "In our tests on 61 crystals, our DFT code and VASP agreed within 0.05 eV on a centre and 1 point on a share nine times in ten, but another choice of orbitals often changes a share by 10 to 60% of itself, and typically moves a centre by 0.1 eV, or by 0.3 for an early metal's d and 0.7 for a metal's p."}, "notes": ["Our DFT code projects the states on free atoms' orbitals, made orthogonal by Löwdin's method, and our own script averages over energy, so counts and shares are approximate.", "A shell's centre is the mean energy of the middle 80% of its filled states, over all its element's atoms, and its marks are the means around their 10% and 90% points. Its count includes its share of the bonds, so a formally empty shell has one too.", "What a shell has below the lowest energy that is counted, as in the 2s bands of N, O and F, is left out, so its count can be short.", "Energies are from the valence-band top, and states are counted down to −12 eV. A shell may have gaps between its marks, so its centre is a mean and needn't be a level. Weight in a distant band can pull a mark far out, and the centre too.", "The shares of the highest filled and the lowest empty state are means over any states that are degenerate with them. Those within 0.3 eV can differ, since a flatter band nearby can outweigh that state.", "The rest of the states lies in shells that aren't named, such as most elements' outer s, or in no orbital, as between the atoms.", "These states are calculated without spin–orbit coupling, which would split I 5p.", "The remaining notes are on the crystal's structure and ground state.", "In a crystal of molecules, the gap in r²SCAN+rVV10 was typically 35 to 45% narrower than by G₀W₀ in our tests.", "With spin–orbit coupling a gap in r²SCAN+rVV10 is usually too narrow, so it needn't be nearer the real one than the gap without."], "structure": {"cell": {"a": 6.166, "b": 5.569, "c": 27.361}, "sites": [["C", "8f", 0, 0.0671, 0.1267], ["C", "8f", 0, 0.1152, 0.5651], ["C", "8f", 0, 0.1994, 0.616], ["H", "8f", 0, 0.0744, 0.9005], ["H", "8f", 0, 0.0596, 0.6436], ["H", "8f", 0, 0.2091, 0.4979], ["O", "8f", 0, 0.1023, 0.444], ["O", "8f", 0, 0.2168, 0.0316], ["I", "8f", 0, 0.0647, 0.8023]], "relaxed_in": "r²SCAN+rVV10", "starting_structure": "a measured one from the Crystallography Open Database"}, "values": {"filled_shells": {"C 2p": {"electrons_per_atom": 2.5, "centre_eV": -4.91, "lower_mark_eV": -8.9, "upper_mark_eV": -1.3}, "H 1s": {"electrons_per_atom": 0.6, "centre_eV": -6.52, "lower_mark_eV": -9.8, "upper_mark_eV": -3.2}, "O 2p": {"electrons_per_atom": 4.6, "centre_eV": -3.96, "lower_mark_eV": -8.5, "upper_mark_eV": -1.2}, "I 5p": {"electrons_per_atom": 4.9, "centre_eV": -1.5, "lower_mark_eV": -4.2, "upper_mark_eV": -0.2}}, "shares_within_0.3_eV_of_the_valence_band_top_percent": {"I 5p": 78, "C 2p": 17, "O 2p": 4, "the rest": 1}, "shares_within_0.3_eV_of_the_conduction_band_bottom_percent": {"C 2p": 71, "O 2p": 16, "I 5p": 8, "the rest": 5}, "shares_of_the_highest_filled_state_percent": {"I 5p": 81, "C 2p": 15, "O 2p": 4, "the rest": 1}, "shares_of_the_lowest_empty_state_percent": {"C 2p": 70, "O 2p": 16, "I 5p": 9, "the rest": 4}}, "ground_state": {"method": "r²SCAN+rVV10", "program": "our DFT code", "energy_above_hull_meV_per_atom": 246, "magnetic_order": "none"}, "notes_on_the_results": {"notes": ["The remaining notes are on the crystal's structure and ground state.", "Its volume ends 7% smaller than in the measured structure from which it began. The calculation leaves out thermal and zero-point expansion."]}, "run_times": {"this_property": ["Our DFT code, r²SCAN+rVV10 single point with density of states (36 atoms, 108 k-points, 588-point k-mesh for the density of states): 65 s on 16 vCPUs (AMD EPYC)."]}}